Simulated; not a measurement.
{"material": "amorphous La₀.₈Ta₀.₂O₁.₇ on GaN", "family": "amorphous insulators on GaN and silicon carbide", "design": {"channel": "GaN", "host": "La", "guest": "Ta", "share": 0.2, "nitrogen": 0}, "what": "one periodic stack of amorphous La₀.₈Ta₀.₂O₁.₇ and GaN(0001), with two interfaces", "formula": "Ga120La29Ta7H18N120O70", "method": "Quenched from the melt with the learned potential PET-MAD, and partly relaxed in r²SCAN with the channel's inner planes held. The barriers use this stack's line-up, HSE06 edges for the channel, and dielectric-dependent PBE0 edges for the vibrating glass. The channel is two mirrored halves, whose backs are capped with hydrogen and face each other across a gap.", "check_against_measurements": {"summary": "Barriers for holes were compared with 18 photoemission values from three groups, mostly of simple oxides on GaN. A change of insulator within one group's values was 0.63 eV off, against 1.03 eV for predicting no change, but among the metal oxides alone it was hardly better than predicting no change. Barriers for electrons failed the same check (1.6 eV off, no better than no change), and oxynitrides, the interface's own dipole and the other properties are unchecked.", "properties": {"barrier for holes": {"bar": "missed, with an error in a change of 0.63 eV, where 0.5 was allowed and predicting no change gives 1.03", "least_change_taken_as_resolved": "0.65 eV"}}, "failed": {"barrier for electrons": "an error in a change of 1.63 eV, against a bar of 0.50 and 1.60 for predicting no change"}}, "known_limit": "Against 12 measured cases on GaN and SiC, ten of this method's conduction edges were within about 0.8 eV, as often high as low. MgO's was about 3 eV too low, and that of an oxide of Al and Ti 1.5 eV too high. So a change in the barrier for electrons between insulators was no better than predicting none.", "caveats": ["By our own rule, a cell is partly crystallised if its cations' strongest Bragg peak is over half a perfect crystal's. Glassy ones have 0.15 to 0.4 of it, and some lie between.", "The hybrid's gaps of these glasses can miss those of real films by about 2 eV either way. Silica's is 9.9 eV against a measured 8.9 (Afanas'ev and Stesmans, 2000), and MgO's barriers on GaN are 2.3 eV for holes and 0.1 for electrons, against a measured 1.2 and 2.8 (Supardan and colleagues, 2019)."], "against_photoemission": "This very pair wasn't compared. In the check's La₂O₃ on GaN, the barrier for holes is 0.97 eV below one group's measured value. This design may miss by another amount.", "quench_ps": 13.8, "partly_crystallised": false, "strongest_bragg_peak_of_the_cations": 0.366, "barriers_ev": {"electrons": 2.225, "holes": 0.103}, "r2scan_gap_at_one_k_point_ev": 2.064, "largest_force_left_ev_angstrom": 0.153, "structure_from_learned_potential": {"lattice_angstrom": [[9.567, 5.524, 0.0], [-9.567, 5.524, 0.0], [0.0, 0.0, 46.698]], "sites_fractional": [["Ga", 0.9999, 0.4965, 0.6017], ["Ga", 0.1788, 0.8291, 0.602], ["Ga", 0.997, 0.0006, 0.6029], ["Ga", 0.1715, 0.337, 0.602], ["Ga", 0.3331, 0.6657, 0.5897], ["Ga", 0.3277, 0.162, 0.6012], ["Ga", 0.5043, 0.5004, 0.6017], ["Ga", 0.6597, 0.8325, 0.6019], ["Ga", 0.4971, 0.0015, 0.5893], ["Ga", 0.658, 0.3285, 0.6022], ["Ga", 0.8391, 0.6688, 0.6043], ["Ga", 0.8302, 0.1655, 0.6026], ["N", 0.1637, 0.6614, 0.5852], ["N", 0.3299, 0.9991, 0.585], ["N", 0.1636, 0.1667, 0.5877], ["N", 0.3386, 0.501, 0.5863], ["N", 0.4986, 0.8345, 0.5841], ["N", 0.4948, 0.3299, 0.5872], ["N", 0.6716, 0.6702, 0.5885], ["N", 0.8284, 0.9977, 0.5883], ["N", 0.6669, 0.1676, 0.5864], ["N", 0.8301, 0.4968, 0.589], ["N", 0.0082, 0.8348, 0.5898], ["N", 0.9992, 0.3296, 0.5879], ["Ga", 0.163, 0.6661, 0.5435], ["Ga", 0.3295, 0.0001, 0.5434], ["Ga", 0.1655, 0.1662, 0.5458], ["Ga", 0.3338, 0.4962, 0.544], ["Ga", 0.5025, 0.8334, 0.542], ["Ga", 0.4995, 0.3326, 0.5455], ["Ga", 0.6681, 0.667, 0.5462], ["Ga", 0.8335, 0.0001, 0.5461], ["Ga", 0.6708, 0.1708, 0.544], ["Ga", 0.8327, 0.5003, 0.5464], ["Ga", 0.0002, 0.8335, 0.5467], ["Ga", 0.0003, 0.3329, 0.5459], ["N", 0.0, 0.5, 0.5315], ["N", 0.1667, 0.8333, 0.5315], ["N", 0.0, 0.0, 0.5315], ["N", 0.1667, 0.3333, 0.5315], ["N", 0.3333, 0.6667, 0.5315], ["N", 0.3333, 0.1667, 0.5315], ["N", 0.5, 0.5, 0.5315], ["N", 0.6667, 0.8333, 0.5315], ["N", 0.5, 0.0, 0.5315], ["N", 0.6667, 0.3333, 0.5315], ["N", 0.8333, 0.6667, 0.5315], ["N", 0.8333, 0.1667, 0.5315], ["Ga", 0.0, 0.5, 0.4896], ["Ga", 0.1667, 0.8333, 0.4896], ["Ga", 0.0, 0.0, 0.4896], ["Ga", 0.1667, 0.3333, 0.4896], ["Ga", 0.3333, 0.6667, 0.4896], ["Ga", 0.3333, 0.1667, 0.4896], ["Ga", 0.5, 0.5, 0.4896], ["Ga", 0.6667, 0.8333, 0.4896], ["Ga", 0.5, 0.0, 0.4896], ["Ga", 0.6667, 0.3333, 0.4896], ["Ga", 0.8333, 0.6667, 0.4896], ["Ga", 0.8333, 0.1667, 0.4896], ["N", 0.1667, 0.6667, 0.4759], ["N", 0.3333, 1.0, 0.4759], ["N", 0.1667, 0.1667, 0.4759], ["N", 0.3333, 0.5, 0.4759], ["N", 0.5, 0.8333, 0.4759], ["N", 0.5, 0.3333, 0.4759], ["N", 0.6667, 0.6667, 0.4759], ["N", 0.8333, 1.0, 0.4759], ["N", 0.6667, 0.1667, 0.4759], ["N", 0.8333, 0.5, 0.4759], ["N", 0.0, 0.8333, 0.4759], ["N", 1.0, 0.3333, 0.4759], ["Ga", 0.1667, 0.6667, 0.434], ["Ga", 0.3333, 1.0, 0.434], ["Ga", 0.1667, 0.1667, 0.434], ["Ga", 0.3333, 0.5, 0.434], ["Ga", 0.5, 0.8333, 0.434], ["Ga", 0.5, 0.3333, 0.434], ["Ga", 0.6667, 0.6667, 0.434], ["Ga", 0.8333, 1.0, 0.434], ["Ga", 0.6667, 0.1667, 0.434], ["Ga", 0.8333, 0.5, 0.434], ["Ga", 0.0, 0.8333, 0.434], ["Ga", 1.0, 0.3333, 0.434], ["N", 0.0, 0.5, 0.4203], ["N", 0.1667, 0.8333, 0.4203], ["N", 0.0, 0.0, 0.4203], ["N", 0.1667, 0.3333, 0.4203], ["N", 0.3333, 0.6667, 0.4203], ["N", 0.3333, 0.1667, 0.4203], ["N", 0.5, 0.5, 0.4203], ["N", 0.6667, 0.8333, 0.4203], ["N", 0.5, 0.0, 0.4203], ["N", 0.6667, 0.3333, 0.4203], ["N", 0.8333, 0.6667, 0.4203], ["N", 0.8333, 0.1667, 0.4203], ["Ga", 0.0, 0.5, 0.3784], ["Ga", 0.1667, 0.8333, 0.3784], ["Ga", 0.0, 0.0, 0.3784], ["Ga", 0.1667, 0.3333, 0.3784], ["Ga", 0.3333, 0.6667, 0.3784], ["Ga", 0.3333, 0.1667, 0.3784], ["Ga", 0.5, 0.5, 0.3784], ["Ga", 0.6667, 0.8333, 0.3784], ["Ga", 0.5, 0.0, 0.3784], ["Ga", 0.6667, 0.3333, 0.3784], ["Ga", 0.8333, 0.6667, 0.3784], ["Ga", 0.8333, 0.1667, 0.3784], ["N", 0.1667, 0.6667, 0.3647], ["N", 0.3333, 1.0, 0.3647], ["N", 0.1667, 0.1667, 0.3647], ["N", 0.3333, 0.5, 0.3647], ["N", 0.5, 0.8333, 0.3647], ["N", 0.5, 0.3333, 0.3647], ["N", 0.6667, 0.6667, 0.3647], ["N", 0.8333, 1.0, 0.3647], ["N", 0.6667, 0.1667, 0.3647], ["N", 0.8333, 0.5, 0.3647], ["N", 0.0, 0.8333, 0.3647], ["N", 1.0, 0.3333, 0.3647], ["H", 0.3333, 1.0, 0.3428], ["H", 0.1667, 0.1667, 0.3428], ["H", 0.3333, 0.5, 0.3428], ["H", 0.5, 0.8333, 0.3428], ["H", 0.6667, 0.6667, 0.3428], ["H", 0.6667, 0.1667, 0.3428], ["H", 0.8333, 0.5, 0.3428], ["H", 0.0, 0.8333, 0.3428], ["H", 1.0, 0.3333, 0.3428], ["Ga", 0.9965, 0.4938, 0.9985], ["Ga", 0.1619, 0.8264, 0.9994], ["Ga", 0.0034, 0.0006, 0.9991], ["Ga", 0.1692, 0.3301, 0.0038], ["Ga", 0.3354, 0.66, 0.0027], ["Ga", 0.3337, 0.1622, 0.0024], ["Ga", 0.5033, 0.4988, 0.9995], ["Ga", 0.6652, 0.834, 0.0008], ["Ga", 0.4957, 0.9935, 0.9989], ["Ga", 0.6604, 0.3267, 0.9999], ["Ga", 0.8294, 0.6643, 0.0075], ["Ga", 0.8342, 0.1659, 1.0], ["N", 0.164, 0.6599, 0.0125], ["N", 0.3295, 0.991, 0.0134], ["N", 0.1661, 0.1611, 0.0153], ["N", 0.3378, 0.4961, 0.0153], ["N", 0.4979, 0.8318, 0.0146], ["N", 0.5, 0.331, 0.0143], ["N", 0.6661, 0.6692, 0.0151], ["N", 0.8362, 0.0001, 0.0129], ["N", 0.6631, 0.1605, 0.013], ["N", 0.8303, 0.4958, 0.0129], ["N", 0.9983, 0.8317, 0.0139], ["N", 0.0001, 0.332, 0.0141], ["Ga", 0.1661, 0.6657, 0.0553], ["Ga", 0.3334, 0.9985, 0.0556], ["Ga", 0.1665, 0.1655, 0.0565], ["Ga", 0.3346, 0.4996, 0.0566], ["Ga", 0.5, 0.834, 0.0561], ["Ga", 0.5002, 0.3335, 0.0559], ["Ga", 0.6648, 0.6671, 0.0568], ["Ga", 0.8342, 0.0003, 0.0552], ["Ga", 0.6658, 0.1651, 0.0553], ["Ga", 0.8331, 0.4976, 0.0562], ["Ga", 0.0016, 0.8354, 0.0564], ["Ga", 0.9997, 0.3331, 0.0559], ["N", 0.0, 0.5, 0.0693], ["N", 0.1667, 0.8333, 0.0693], ["N", 0.0, 0.0, 0.0693], ["N", 0.1667, 0.3333, 0.0693], ["N", 0.3333, 0.6667, 0.0693], ["N", 0.3333, 0.1667, 0.0693], ["N", 0.5, 0.5, 0.0693], ["N", 0.6667, 0.8333, 0.0693], ["N", 0.5, 0.0, 0.0693], ["N", 0.6667, 0.3333, 0.0693], ["N", 0.8333, 0.6667, 0.0693], ["N", 0.8333, 0.1667, 0.0693], ["Ga", 0.0, 0.5, 0.1112], ["Ga", 0.1667, 0.8333, 0.1112], ["Ga", 0.0, 0.0, 0.1112], ["Ga", 0.1667, 0.3333, 0.1112], ["Ga", 0.3333, 0.6667, 0.1112], ["Ga", 0.3333, 0.1667, 0.1112], ["Ga", 0.5, 0.5, 0.1112], ["Ga", 0.6667, 0.8333, 0.1112], ["Ga", 0.5, 0.0, 0.1112], ["Ga", 0.6667, 0.3333, 0.1112], ["Ga", 0.8333, 0.6667, 0.1112], ["Ga", 0.8333, 0.1667, 0.1112], ["N", 0.1667, 0.6667, 0.1249], ["N", 0.3333, 1.0, 0.1249], ["N", 0.1667, 0.1667, 0.1249], ["N", 0.3333, 0.5, 0.1249], ["N", 0.5, 0.8333, 0.1249], ["N", 0.5, 0.3333, 0.1249], ["N", 0.6667, 0.6667, 0.1249], ["N", 0.8333, 1.0, 0.1249], ["N", 0.6667, 0.1667, 0.1249], ["N", 0.8333, 0.5, 0.1249], ["N", 0.0, 0.8333, 0.1249], ["N", 1.0, 0.3333, 0.1249], ["Ga", 0.1667, 0.6667, 0.1668], ["Ga", 0.3333, 1.0, 0.1668], ["Ga", 0.1667, 0.1667, 0.1668], ["Ga", 0.3333, 0.5, 0.1668], ["Ga", 0.5, 0.8333, 0.1668], ["Ga", 0.5, 0.3333, 0.1668], ["Ga", 0.6667, 0.6667, 0.1668], ["Ga", 0.8333, 1.0, 0.1668], ["Ga", 0.6667, 0.1667, 0.1668], ["Ga", 0.8333, 0.5, 0.1668], ["Ga", 0.0, 0.8333, 0.1668], ["Ga", 1.0, 0.3333, 0.1668], ["N", 0.0, 0.5, 0.1806], ["N", 0.1667, 0.8333, 0.1806], ["N", 0.0, 0.0, 0.1806], ["N", 0.1667, 0.3333, 0.1806], ["N", 0.3333, 0.6667, 0.1806], ["N", 0.3333, 0.1667, 0.1806], ["N", 0.5, 0.5, 0.1806], ["N", 0.6667, 0.8333, 0.1806], ["N", 0.5, 0.0, 0.1806], ["N", 0.6667, 0.3333, 0.1806], ["N", 0.8333, 0.6667, 0.1806], ["N", 0.8333, 0.1667, 0.1806], ["Ga", 0.0, 0.5, 0.2225], ["Ga", 0.1667, 0.8333, 0.2225], ["Ga", 0.0, 0.0, 0.2225], ["Ga", 0.1667, 0.3333, 0.2225], ["Ga", 0.3333, 0.6667, 0.2225], ["Ga", 0.3333, 0.1667, 0.2225], ["Ga", 0.5, 0.5, 0.2225], ["Ga", 0.6667, 0.8333, 0.2225], ["Ga", 0.5, 0.0, 0.2225], ["Ga", 0.6667, 0.3333, 0.2225], ["Ga", 0.8333, 0.6667, 0.2225], ["Ga", 0.8333, 0.1667, 0.2225], ["N", 0.1667, 0.6667, 0.2362], ["N", 0.3333, 1.0, 0.2362], ["N", 0.1667, 0.1667, 0.2362], ["N", 0.3333, 0.5, 0.2362], ["N", 0.5, 0.8333, 0.2362], ["N", 0.5, 0.3333, 0.2362], ["N", 0.6667, 0.6667, 0.2362], ["N", 0.8333, 1.0, 0.2362], ["N", 0.6667, 0.1667, 0.2362], ["N", 0.8333, 0.5, 0.2362], ["N", 0.0, 0.8333, 0.2362], ["N", 1.0, 0.3333, 0.2362], ["H", 0.3333, 1.0, 0.258], ["H", 0.1667, 0.1667, 0.258], ["H", 0.3333, 0.5, 0.258], ["H", 0.5, 0.8333, 0.258], ["H", 0.6667, 0.6667, 0.258], ["H", 0.6667, 0.1667, 0.258], ["H", 0.8333, 0.5, 0.258], ["H", 0.0, 0.8333, 0.258], ["H", 1.0, 0.3333, 0.258], ["O", 0.328, 0.3361, 0.8334], ["La", 0.1724, 0.4808, 0.9291], ["O", 0.5201, 0.9585, 0.754], ["La", 0.8362, 0.0031, 0.9279], ["O", 0.8676, 0.0174, 0.8776], ["O", 0.3336, 0.1525, 0.9635], ["O", 0.2021, 0.1581, 0.6963], ["La", 0.0179, 0.0221, 0.7335], ["O", 0.5123, 0.134, 0.6943], ["O", 0.4033, 0.124, 0.8226], ["La", 0.8252, 0.4548, 0.6667], ["O", 0.2191, 0.5647, 0.8187], ["O", 0.0798, 0.7567, 0.8987], ["O", 0.1095, 0.7913, 0.9613], ["O", 0.8655, 0.7903, 0.9205], ["O", 0.775, 0.8756, 0.7466], ["O", 0.6787, 0.8047, 0.8412], ["La", 0.197, 0.6653, 0.8656], ["O", 0.5914, 0.8184, 0.6385], ["La", 0.0105, 0.2137, 0.6667], ["La", 0.343, 0.9822, 0.7293], ["La", 0.4562, 0.6049, 0.8296], ["O", 0.2414, 0.8244, 0.6386], ["O", 0.1951, 0.0229, 0.7637], ["O", 0.8318, 0.3983, 0.7151], ["La", 0.7389, 0.1593, 0.7297], ["O", 0.1983, 0.8441, 0.8313], ["Ta", 0.8323, 0.3858, 0.8713], ["La", 0.442, 0.2969, 0.6711], ["O", 0.3768, 0.3312, 0.9215], ["La", 0.5189, 0.7722, 0.7309], ["La", 0.0684, 0.3937, 0.7878], ["O", 0.9876, 0.0071, 0.6425], ["O", 0.6082, 0.0142, 0.818], ["O", 0.3152, 0.7221, 0.9156], ["La", 0.465, 0.141, 0.919], ["La", 0.671, 0.2325, 0.8026], ["O", 0.9173, 0.5584, 0.8559], ["O", 0.5727, 0.5123, 0.867], ["O", 0.9678, 0.4615, 0.9592], ["O", 0.9213, 0.8838, 0.8105], ["O", 0.0255, 0.512, 0.6401], ["Ta", 0.2851, 0.0173, 0.8531], ["O", 0.221, 0.789, 0.763], ["O", 0.8317, 0.1958, 0.7776], ["O", 0.5934, 0.8226, 0.9097], ["La", 0.6844, 0.4675, 0.7417], ["O", 0.5131, 0.4998, 0.6405], ["O", 0.3782, 0.9648, 0.8804], ["O", 0.3119, 0.1223, 0.6393], ["Ta", 0.8055, 0.3117, 0.9367], ["O", 0.1224, 0.0289, 0.8578], ["La", 0.6203, 0.9609, 0.8657], ["O", 0.5694, 0.5261, 0.9634], ["O", 0.9136, 0.5824, 0.7658], ["O", 0.903, 0.2947, 0.8483], ["Ta", 0.4708, 0.8052, 0.9401], ["Ta", 0.4982, 0.3442, 0.8471], ["O", 0.6479, 0.955, 0.6973], ["O", 0.6311, 0.2962, 0.641], ["La", 0.0442, 0.7952, 0.7874], ["O", 0.1968, 0.0321, 0.9174], ["La", 0.2661, 0.6137, 0.6612], ["O", 0.2115, 0.4668, 0.8816], ["O", 0.8039, 0.1639, 0.6419], ["O", 0.7216, 0.3995, 0.9086], ["O", 0.8393, 0.1818, 0.9602], ["La", 0.8806, 0.8282, 0.8576], ["Ta", 0.0573, 0.8486, 0.9281], ["O", 0.1492, 0.2575, 0.768], ["O", 0.1209, 0.4682, 0.6924], ["O", 0.1928, 0.5245, 0.7512], ["O", 0.6602, 0.4989, 0.6923], ["La", 0.2472, 0.3902, 0.7227], ["O", 0.947, 0.3912, 0.9048], ["O", 0.4693, 0.9618, 0.9577], ["O", 0.649, 0.287, 0.8546], ["O", 0.5761, 0.2404, 0.7594], ["O", 0.067, 0.8448, 0.7107], ["O", 0.3162, 0.7865, 0.7025], ["O", 0.8503, 0.6734, 0.6441], ["La", 0.1213, 0.9235, 0.664], ["O", 0.42, 0.772, 0.8493], ["O", 0.3919, 0.2025, 0.8757], ["O", 0.9583, 0.1788, 0.7148], ["La", 0.3468, 0.2468, 0.7816], ["O", 0.194, 0.327, 0.965], ["Ta", 0.2156, 0.2005, 0.9399], ["La", 0.5663, 0.0161, 0.6606], ["La", 0.0932, 0.2386, 0.8657], ["O", 0.0791, 0.2112, 0.9151], ["O", 0.4454, 0.4134, 0.7464], ["La", 0.658, 0.6875, 0.6682], ["O", 0.1999, 0.371, 0.6404], ["O", 0.3651, 0.6445, 0.9638], ["O", 0.65, 0.8472, 0.9622], ["O", 0.5183, 0.7327, 0.7865], ["O", 0.028, 0.0141, 0.9594], ["O", 0.5778, 0.4018, 0.8101], ["O", 0.6598, 0.3029, 0.9603], ["La", 0.0818, 0.6188, 0.726], ["La", 0.7498, 0.9308, 0.793], ["O", 0.4362, 0.597, 0.6941], ["La", 0.6212, 0.5482, 0.9197], ["La", 0.3852, 0.8355, 0.7979], ["O", 0.6963, 0.1453, 0.9129]]}, "structure_after_r2scan": {"lattice_angstrom": [[9.567, 5.524, 0.0], [-9.567, 5.524, 0.0], [0.0, 0.0, 46.698]], "sites_fractional": [["Ga", 0.0007, 0.4991, 0.6016], ["Ga", 0.1758, 0.8315, 0.6012], ["Ga", 0.9997, 0.0022, 0.6033], ["Ga", 0.173, 0.3404, 0.6021], ["Ga", 0.3336, 0.6677, 0.5909], ["Ga", 0.3313, 0.166, 0.6017], ["Ga", 0.505, 0.5035, 0.602], ["Ga", 0.6607, 0.8364, 0.6017], ["Ga", 0.4954, 0.0013, 0.591], ["Ga", 0.6609, 0.3323, 0.6025], ["Ga", 0.8387, 0.6704, 0.604], ["Ga", 0.832, 0.1679, 0.6027], ["N", 0.1648, 0.6637, 0.585], ["N", 0.3306, 0.0022, 0.5848], ["N", 0.1661, 0.1695, 0.5879], ["N", 0.3395, 0.5034, 0.5861], ["N", 0.4987, 0.8361, 0.5839], ["N", 0.4975, 0.3337, 0.5872], ["N", 0.6716, 0.6731, 0.5882], ["N", 0.8313, 0.0003, 0.5882], ["N", 0.6662, 0.1678, 0.5869], ["N", 0.8313, 0.4994, 0.5884], ["N", 0.0069, 0.8363, 0.589], ["N", 0.0003, 0.3321, 0.5877], ["Ga", 0.1635, 0.6661, 0.5438], ["Ga", 0.3303, 0.0006, 0.5438], ["Ga", 0.166, 0.1666, 0.5463], ["Ga", 0.334, 0.497, 0.5443], ["Ga", 0.5021, 0.8338, 0.5425], ["Ga", 0.4997, 0.3331, 0.5459], ["Ga", 0.6682, 0.6675, 0.5464], ["Ga", 0.8339, 0.0005, 0.5464], ["Ga", 0.6701, 0.1703, 0.5447], ["Ga", 0.8328, 0.5006, 0.5465], ["Ga", 1.0, 0.8338, 0.5468], ["Ga", 0.0004, 0.3332, 0.5462], ["N", 0.0, 0.5, 0.5315], ["N", 0.1667, 0.8333, 0.5315], ["N", 0.0, 0.0, 0.5315], ["N", 0.1667, 0.3333, 0.5315], ["N", 0.3333, 0.6667, 0.5315], ["N", 0.3333, 0.1667, 0.5315], ["N", 0.5, 0.5, 0.5315], ["N", 0.6667, 0.8333, 0.5315], ["N", 0.5, 0.0, 0.5315], ["N", 0.6667, 0.3333, 0.5315], ["N", 0.8333, 0.6667, 0.5315], ["N", 0.8333, 0.1667, 0.5315], ["Ga", 0.0, 0.5, 0.4896], ["Ga", 0.1667, 0.8333, 0.4896], ["Ga", 0.0, 0.0, 0.4896], ["Ga", 0.1667, 0.3333, 0.4896], ["Ga", 0.3333, 0.6667, 0.4896], ["Ga", 0.3333, 0.1667, 0.4896], ["Ga", 0.5, 0.5, 0.4896], ["Ga", 0.6667, 0.8333, 0.4896], ["Ga", 0.5, 0.0, 0.4896], ["Ga", 0.6667, 0.3333, 0.4896], ["Ga", 0.8333, 0.6667, 0.4896], ["Ga", 0.8333, 0.1667, 0.4896], ["N", 0.1667, 0.6667, 0.4759], ["N", 0.3333, 1.0, 0.4759], ["N", 0.1667, 0.1667, 0.4759], ["N", 0.3333, 0.5, 0.4759], ["N", 0.5, 0.8333, 0.4759], ["N", 0.5, 0.3333, 0.4759], ["N", 0.6667, 0.6667, 0.4759], ["N", 0.8333, 1.0, 0.4759], ["N", 0.6667, 0.1667, 0.4759], ["N", 0.8333, 0.5, 0.4759], ["N", 0.0, 0.8333, 0.4759], ["N", 1.0, 0.3333, 0.4759], ["Ga", 0.1667, 0.6667, 0.434], ["Ga", 0.3333, 1.0, 0.434], ["Ga", 0.1667, 0.1667, 0.434], ["Ga", 0.3333, 0.5, 0.434], ["Ga", 0.5, 0.8333, 0.434], ["Ga", 0.5, 0.3333, 0.434], ["Ga", 0.6667, 0.6667, 0.434], ["Ga", 0.8333, 1.0, 0.434], ["Ga", 0.6667, 0.1667, 0.434], ["Ga", 0.8333, 0.5, 0.434], ["Ga", 0.0, 0.8333, 0.434], ["Ga", 1.0, 0.3333, 0.434], ["N", 0.0, 0.5, 0.4203], ["N", 0.1667, 0.8333, 0.4203], ["N", 0.0, 0.0, 0.4203], ["N", 0.1667, 0.3333, 0.4203], ["N", 0.3333, 0.6667, 0.4203], ["N", 0.3333, 0.1667, 0.4203], ["N", 0.5, 0.5, 0.4203], ["N", 0.6667, 0.8333, 0.4203], ["N", 0.5, 0.0, 0.4203], ["N", 0.6667, 0.3333, 0.4203], ["N", 0.8333, 0.6667, 0.4203], ["N", 0.8333, 0.1667, 0.4203], ["Ga", 0.0, 0.5, 0.3784], ["Ga", 0.1667, 0.8333, 0.3784], ["Ga", 0.0, 0.0, 0.3784], ["Ga", 0.1667, 0.3333, 0.3784], ["Ga", 0.3333, 0.6667, 0.3784], ["Ga", 0.3333, 0.1667, 0.3784], ["Ga", 0.5, 0.5, 0.3784], ["Ga", 0.6667, 0.8333, 0.3784], ["Ga", 0.5, 0.0, 0.3784], ["Ga", 0.6667, 0.3333, 0.3784], ["Ga", 0.8333, 0.6667, 0.3784], ["Ga", 0.8333, 0.1667, 0.3784], ["N", 0.1667, 0.6667, 0.3647], ["N", 0.3333, 1.0, 0.3647], ["N", 0.1667, 0.1667, 0.3647], ["N", 0.3333, 0.5, 0.3647], ["N", 0.5, 0.8333, 0.3647], ["N", 0.5, 0.3333, 0.3647], ["N", 0.6667, 0.6667, 0.3647], ["N", 0.8333, 1.0, 0.3647], ["N", 0.6667, 0.1667, 0.3647], ["N", 0.8333, 0.5, 0.3647], ["N", 0.0, 0.8333, 0.3647], ["N", 1.0, 0.3333, 0.3647], ["H", 0.3333, 1.0, 0.3428], ["H", 0.1667, 0.1667, 0.3428], ["H", 0.3333, 0.5, 0.3428], ["H", 0.5, 0.8333, 0.3428], ["H", 0.6667, 0.6667, 0.3428], ["H", 0.6667, 0.1667, 0.3428], ["H", 0.8333, 0.5, 0.3428], ["H", 0.0, 0.8333, 0.3428], ["H", 1.0, 0.3333, 0.3428], ["Ga", 0.997, 0.4968, 0.999], ["Ga", 0.1591, 0.8266, 0.9989], ["Ga", 0.004, 0.0003, 0.9985], ["Ga", 0.1704, 0.3319, 0.0041], ["Ga", 0.3398, 0.6618, 0.0019], ["Ga", 0.3344, 0.1643, 0.0023], ["Ga", 0.5185, 0.5077, 0.0007], ["Ga", 0.6676, 0.8385, 0.0012], ["Ga", 0.4961, 0.9965, 0.999], ["Ga", 0.6638, 0.3299, 0.9993], ["Ga", 0.8116, 0.6541, 0.0001], ["Ga", 0.8364, 0.1698, 1.0], ["N", 0.1678, 0.6625, 0.0121], ["N", 0.3283, 0.9923, 0.0134], ["N", 0.1666, 0.1618, 0.0152], ["N", 0.343, 0.498, 0.0147], ["N", 0.4987, 0.8349, 0.0145], ["N", 0.5022, 0.3332, 0.0142], ["N", 0.6663, 0.6774, 0.0172], ["N", 0.8392, 0.0046, 0.013], ["N", 0.6643, 0.1625, 0.0131], ["N", 0.831, 0.4974, 0.0132], ["N", 0.9894, 0.8245, 0.0119], ["N", 0.0023, 0.3352, 0.0144], ["Ga", 0.1665, 0.666, 0.0549], ["Ga", 0.3329, 0.9983, 0.0553], ["Ga", 0.1661, 0.1651, 0.0563], ["Ga", 0.3358, 0.5002, 0.0562], ["Ga", 0.5003, 0.8343, 0.0558], ["Ga", 0.5007, 0.3338, 0.0558], ["Ga", 0.6668, 0.6683, 0.0572], ["Ga", 0.8347, 0.0008, 0.055], ["Ga", 0.666, 0.1658, 0.0551], ["Ga", 0.833, 0.4998, 0.0553], ["Ga", 0.9978, 0.8322, 0.0546], ["Ga", 0.9995, 0.3336, 0.0559], ["N", 0.0, 0.5, 0.0693], ["N", 0.1667, 0.8333, 0.0693], ["N", 0.0, 0.0, 0.0693], ["N", 0.1667, 0.3333, 0.0693], ["N", 0.3333, 0.6667, 0.0693], ["N", 0.3333, 0.1667, 0.0693], ["N", 0.5, 0.5, 0.0693], ["N", 0.6667, 0.8333, 0.0693], ["N", 0.5, 0.0, 0.0693], ["N", 0.6667, 0.3333, 0.0693], ["N", 0.8333, 0.6667, 0.0693], ["N", 0.8333, 0.1667, 0.0693], ["Ga", 0.0, 0.5, 0.1112], ["Ga", 0.1667, 0.8333, 0.1112], ["Ga", 0.0, 0.0, 0.1112], ["Ga", 0.1667, 0.3333, 0.1112], ["Ga", 0.3333, 0.6667, 0.1112], ["Ga", 0.3333, 0.1667, 0.1112], ["Ga", 0.5, 0.5, 0.1112], ["Ga", 0.6667, 0.8333, 0.1112], ["Ga", 0.5, 0.0, 0.1112], ["Ga", 0.6667, 0.3333, 0.1112], ["Ga", 0.8333, 0.6667, 0.1112], ["Ga", 0.8333, 0.1667, 0.1112], ["N", 0.1667, 0.6667, 0.1249], ["N", 0.3333, 1.0, 0.1249], ["N", 0.1667, 0.1667, 0.1249], ["N", 0.3333, 0.5, 0.1249], ["N", 0.5, 0.8333, 0.1249], ["N", 0.5, 0.3333, 0.1249], ["N", 0.6667, 0.6667, 0.1249], ["N", 0.8333, 1.0, 0.1249], ["N", 0.6667, 0.1667, 0.1249], ["N", 0.8333, 0.5, 0.1249], ["N", 0.0, 0.8333, 0.1249], ["N", 1.0, 0.3333, 0.1249], ["Ga", 0.1667, 0.6667, 0.1668], ["Ga", 0.3333, 1.0, 0.1668], ["Ga", 0.1667, 0.1667, 0.1668], ["Ga", 0.3333, 0.5, 0.1668], ["Ga", 0.5, 0.8333, 0.1668], ["Ga", 0.5, 0.3333, 0.1668], ["Ga", 0.6667, 0.6667, 0.1668], ["Ga", 0.8333, 1.0, 0.1668], ["Ga", 0.6667, 0.1667, 0.1668], ["Ga", 0.8333, 0.5, 0.1668], ["Ga", 0.0, 0.8333, 0.1668], ["Ga", 1.0, 0.3333, 0.1668], ["N", 0.0, 0.5, 0.1806], ["N", 0.1667, 0.8333, 0.1806], ["N", 0.0, 0.0, 0.1806], ["N", 0.1667, 0.3333, 0.1806], ["N", 0.3333, 0.6667, 0.1806], ["N", 0.3333, 0.1667, 0.1806], ["N", 0.5, 0.5, 0.1806], ["N", 0.6667, 0.8333, 0.1806], ["N", 0.5, 0.0, 0.1806], ["N", 0.6667, 0.3333, 0.1806], ["N", 0.8333, 0.6667, 0.1806], ["N", 0.8333, 0.1667, 0.1806], ["Ga", 0.0, 0.5, 0.2225], ["Ga", 0.1667, 0.8333, 0.2225], ["Ga", 0.0, 0.0, 0.2225], ["Ga", 0.1667, 0.3333, 0.2225], ["Ga", 0.3333, 0.6667, 0.2225], ["Ga", 0.3333, 0.1667, 0.2225], ["Ga", 0.5, 0.5, 0.2225], ["Ga", 0.6667, 0.8333, 0.2225], ["Ga", 0.5, 0.0, 0.2225], ["Ga", 0.6667, 0.3333, 0.2225], ["Ga", 0.8333, 0.6667, 0.2225], ["Ga", 0.8333, 0.1667, 0.2225], ["N", 0.1667, 0.6667, 0.2362], ["N", 0.3333, 1.0, 0.2362], ["N", 0.1667, 0.1667, 0.2362], ["N", 0.3333, 0.5, 0.2362], ["N", 0.5, 0.8333, 0.2362], ["N", 0.5, 0.3333, 0.2362], ["N", 0.6667, 0.6667, 0.2362], ["N", 0.8333, 1.0, 0.2362], ["N", 0.6667, 0.1667, 0.2362], ["N", 0.8333, 0.5, 0.2362], ["N", 0.0, 0.8333, 0.2362], ["N", 1.0, 0.3333, 0.2362], ["H", 0.3333, 1.0, 0.258], ["H", 0.1667, 0.1667, 0.258], ["H", 0.3333, 0.5, 0.258], ["H", 0.5, 0.8333, 0.258], ["H", 0.6667, 0.6667, 0.258], ["H", 0.6667, 0.1667, 0.258], ["H", 0.8333, 0.5, 0.258], ["H", 0.0, 0.8333, 0.258], ["H", 1.0, 0.3333, 0.258], ["O", 0.3398, 0.3632, 0.8362], ["La", 0.1782, 0.4932, 0.9294], ["O", 0.537, 0.9768, 0.7545], ["La", 0.845, 0.017, 0.9279], ["O", 0.879, 0.0407, 0.8785], ["O", 0.3412, 0.163, 0.9636], ["O", 0.2128, 0.1723, 0.6954], ["La", 0.0339, 0.0477, 0.7345], ["O", 0.5339, 0.1637, 0.6954], ["O", 0.4158, 0.157, 0.8249], ["La", 0.8331, 0.4689, 0.6677], ["O", 0.2378, 0.5979, 0.8188], ["O", 0.0963, 0.7881, 0.8978], ["O", 0.1194, 0.8013, 0.9602], ["O", 0.8742, 0.8046, 0.9195], ["O", 0.7898, 0.9047, 0.7478], ["O", 0.6952, 0.8283, 0.8415], ["La", 0.212, 0.6917, 0.8662], ["O", 0.5921, 0.8296, 0.6378], ["La", 0.0198, 0.2182, 0.6664], ["La", 0.3674, 0.0156, 0.7318], ["La", 0.4751, 0.6291, 0.8311], ["O", 0.2437, 0.8325, 0.6368], ["O", 0.2154, 0.0564, 0.7639], ["O", 0.8394, 0.4203, 0.7171], ["La", 0.758, 0.1829, 0.7306], ["O", 0.214, 0.8728, 0.8319], ["Ta", 0.8463, 0.4115, 0.8715], ["La", 0.4502, 0.3122, 0.6723], ["O", 0.3975, 0.3672, 0.9263], ["La", 0.5509, 0.7943, 0.7335], ["La", 0.0799, 0.4185, 0.7895], ["O", 0.9997, 0.0124, 0.6426], ["O", 0.6135, 0.0351, 0.8186], ["O", 0.3213, 0.7349, 0.917], ["La", 0.4748, 0.1515, 0.9203], ["La", 0.6767, 0.2535, 0.8038], ["O", 0.9297, 0.5875, 0.8579], ["O", 0.5884, 0.5345, 0.8705], ["O", 0.9722, 0.4704, 0.9596], ["O", 0.9408, 0.9214, 0.8111], ["O", 0.0263, 0.5213, 0.6396], ["Ta", 0.2992, 0.0429, 0.8548], ["O", 0.2344, 0.8179, 0.7627], ["O", 0.8427, 0.2219, 0.7789], ["O", 0.6031, 0.8401, 0.9099], ["La", 0.6935, 0.489, 0.7423], ["O", 0.515, 0.5083, 0.6405], ["O", 0.3928, 0.9857, 0.8813], ["O", 0.3294, 0.1348, 0.6398], ["Ta", 0.8128, 0.3215, 0.9371], ["O", 0.1361, 0.0542, 0.859], ["La", 0.6324, 0.9842, 0.8662], ["O", 0.6667, 0.5603, 0.9707], ["O", 0.9219, 0.6188, 0.7662], ["O", 0.918, 0.3265, 0.8469], ["Ta", 0.4802, 0.8141, 0.9403], ["Ta", 0.5091, 0.3677, 0.8493], ["O", 0.6617, 0.9762, 0.6978], ["O", 0.6423, 0.3086, 0.6412], ["La", 0.0599, 0.8292, 0.7878], ["O", 0.2078, 0.0523, 0.9175], ["La", 0.2713, 0.6426, 0.6623], ["O", 0.2172, 0.487, 0.8821], ["O", 0.8126, 0.1691, 0.6417], ["O", 0.7359, 0.4203, 0.9101], ["O", 0.8468, 0.1909, 0.9605], ["La", 0.8974, 0.8528, 0.858], ["Ta", 0.068, 0.8687, 0.9285], ["O", 0.1624, 0.2879, 0.7687], ["O", 0.1254, 0.5017, 0.6935], ["O", 0.1977, 0.5508, 0.7524], ["O", 0.666, 0.5183, 0.6928], ["La", 0.2524, 0.4209, 0.7235], ["O", 0.9523, 0.3998, 0.9051], ["O", 0.477, 0.9688, 0.9583], ["O", 0.6627, 0.3126, 0.8557], ["O", 0.5733, 0.2595, 0.7612], ["O", 0.0537, 0.8624, 0.7121], ["O", 0.3006, 0.8295, 0.6966], ["O", 0.8466, 0.6759, 0.6432], ["La", 0.1441, 0.9391, 0.6671], ["O", 0.4352, 0.793, 0.8509], ["O", 0.4057, 0.2259, 0.8784], ["O", 0.9759, 0.2067, 0.7147], ["La", 0.3625, 0.2811, 0.7826], ["O", 0.1912, 0.3327, 0.9655], ["Ta", 0.2291, 0.2202, 0.9399], ["La", 0.574, 0.0336, 0.6622], ["La", 0.1023, 0.2617, 0.8653], ["O", 0.097, 0.2311, 0.9148], ["O", 0.4568, 0.4452, 0.7464], ["La", 0.6623, 0.7, 0.6677], ["O", 0.2016, 0.3801, 0.6401], ["O", 0.3807, 0.6466, 0.9633], ["O", 0.6583, 0.8494, 0.9624], ["O", 0.5363, 0.7537, 0.7874], ["O", 0.036, 0.0231, 0.9589], ["O", 0.5895, 0.4331, 0.8125], ["O", 0.6599, 0.3006, 0.9601], ["La", 0.086, 0.6484, 0.727], ["La", 0.7637, 0.9596, 0.7946], ["O", 0.444, 0.6296, 0.6947], ["La", 0.646, 0.5686, 0.9213], ["La", 0.392, 0.8463, 0.7982], ["O", 0.7027, 0.1572, 0.9131]]}, "definitions": "The barrier for holes is the channel's valence edge less the insulator's, and that for electrons is the insulator's conduction edge less the channel's. By our own rule, the glass's valence edge passes over one filled level for every 20 anions, which in oxides usually puts it 0.2 to 0.7 eV under the highest, and with nitrogen can put it further. Its conduction edge passes over up to as many empty levels that are spread over fewer than ten atoms.", "run_times": ["r²SCAN and HSE06 on the channel's crystal (4 atoms): 11 s on 16 vCPUs (Intel Xeon).", "melt, quench and vibrations of the glass with PET-MAD, 6 runs (92 atoms): 777 to 932 s each on 4 vCPUs (Intel Xeon).", "r²SCAN relaxation of the glass in the DFT code, 6 runs (92 atoms): 192 to 1,017 s each on 16 vCPUs (AMD EPYC, Intel Xeon).", "levels of the glass in the DFT code, once with HSE06 and twice with dielectric-dependent PBE0, 6 runs (92 atoms): 218 to 322 s each on 16 vCPUs (AMD EPYC).", "melt and quench of the insulator on the channel with PET-MAD, 10 runs (274 atoms): 788 to 3,879 s each on 16 vCPUs (AMD EPYC, Intel Xeon).", "r²SCAN relaxation of the stack in the DFT code, 10 runs (364 atoms): 490 to 1,588 s each on 16 vCPUs (AMD EPYC, Intel Xeon)."]}